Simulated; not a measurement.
{"formula": "Ca3CuAu6Ge4", "space_group": "Imm2", "property": "optical response and colour of a metal", "method": {"name": "r²SCAN", "program": "dft", "known_error": "In our tests on 21 metals, its reflectance near 633 nm missed the measured one by 4 percentage points in the median, but by 19 to 28 in copper, TiN and AuAl₂, and in an earlier test by 38 in VN."}, "notes": ["The spectrum is that of independent particles, without local fields or spin–orbit coupling. The free electrons' damping isn't calculated, but taken as 0.1 eV. The transitions between bands are smeared by 0.1 eV, and their lifetimes, which would smooth peaks and dips, are left out.", "A reflectance is a flat surface's at normal incidence, and the colour is that of its mirror reflection in daylight. They and ε are means over polarisations. The film is free-standing and has that mean ε, and the sunlight is AM1.5G. The sphere is far smaller than the wavelength, and a value for a range is a mean over photon energy.", "r²SCAN puts the filled d bands of Au too high, so any transitions from them begin too low, in a true metal by some tenths of an eV.", "The lowest plasmon is taken as the first energy at which ε₁ rises through zero with an ε₂ under 2, or under 5 if that zero is sharp. The strongest peak of energy loss can lie far higher. Over 8 eV ε₁ often grazes zero, so the plasmon can be many eV wide, and another zero could have counted. Its energy hasn't been tested against measurement."], "structure": {"cell": {"a": 4.438, "b": 13.178, "c": 9.333}, "sites": [["Ca", "2a", 0, 0, 0], ["Ca", "4d", 0, 0.2974, 0.0014], ["Cu", "2a", 0, 0, 0.5102], ["Au", "2b", 0, 0.5, 0.164], ["Au", "2b", 0, 0.5, 0.8467], ["Au", "4d", 0, 0.1269, 0.271], ["Au", "4d", 0, 0.3487, 0.3801], ["Ge", "4d", 0, 0.1337, 0.7205], ["Ge", "4d", 0, 0.3266, 0.6517]], "relaxed_in": "r²SCAN", "starting_structure": "a calculated one, made by putting other elements into a structure from the Materials Project or the Crystallography Open Database and relaxing it with the learned potential PET-OMat"}, "values": {"unscreened_plasma_energy_of_free_electrons_eV": 3.74, "least_unscreened_plasma_energy_over_polarisations_eV": 2.79, "polarisation_of_plasmon_and_onset": "along a", "lowest_plasmon_eV": 12.73, "interband_onset_eV": null, "reflectance_percent": {"450 nm": 53, "550 nm": 51, "633 nm": 54, "650 nm": 54}, "permittivity_at_633_nm": {"ε1": -1.0, "ε2": 20}, "interband_ε2": {"0.5 eV": 46, "0.75 eV": 41, "1 eV": 28, "1.25 eV": 27, "1.5 eV": 24, "2 eV": 19, "3 eV": 14, "5 eV": 5.6}, "plasmonic_quality_−ε1/ε2_at_633_nm": 0.05, "colour_CIELAB": {"L*": 77, "a*": 1, "b*": 0, "C*": 1}, "sunlight_absorbed_by_an_opaque_piece_percent": 42, "daylight_through_a_10_nm_film_percent": 25, "width_of_hyperbolic_range_eV": 0.0, "absorption_of_a_small_sphere_in_water_um2_per_um3": {"400 to 700 nm": 16, "700 to 1350 nm": 5.3}, "mean_interband_ε2_from_800_to_2500_nm": 32}, "ground_state": {"method": "r²SCAN", "program": "dft", "energy_above_hull_meV_per_atom": 22, "magnetic_order": "none"}, "notes_on_the_results": {"notes": ["The free electrons' plasma energy is 3.74 eV (5.0 along a, 2.9 along b and 2.8 along c). The plasmon is given for light polarised along a, where the crystal conducts best. With the transitions between bands, the lowest plasmon lies at 12.73 eV, where that polarisation's ε₁ rises through zero and ε₂, with the free electrons' part, is 1.1.", "For light polarised along a, the ε₂ of the transitions between bands is already over 1 at 0.3 eV, the lowest energy that is looked at, so no onset is given. A clear window, in which it stays under 1 just above the plasmon, is looked for only where the plasmon lies under 5 eV.", "At 633 nm, by axis, ε is −1.3 + 17i along a, −2.4 + 24i along b and 0.69 + 18i along c. Depending on the polarisation, it reflects 52% along a, 58% along b and 51% along c, a contrast of 7 points.", "The absorption of a small sphere of it in water has no strong, clear peak between 0.5 and 5 eV, but rises to 91 μm² per μm³ by 5 eV. The sphere's plasmon needs ε₁ near −3.5 and a small ε₂.", "From 0.85 eV to 2.02 eV, ε₁ is negative for one polarisation and positive for another, and that is the widest of several such stretches. But to count as hyperbolic it has to be larger in size than ε₂ in both, and no such range is 0.05 eV wide. Within that stretch it comes nearest at 1.46 eV, where ε is −13 + 25i along a, 14 + 28i along b and 0.33 + 23i along c."]}, "run_times": {"this_property": ["r²SCAN single point with independent-particle optics (14 atoms, 288 k-points, 144-point k-mesh for the optics, 205 bands, k·p interpolation between the k-points): 1.8 min on 16 vCPUs (Intel Xeon)."]}}